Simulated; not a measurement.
{"formula": "ZnMn2O4", "space_group": "I4_1/amd", "property": "relaxed structure and ground state", "method": {"name": "B3LYP", "program": "dft", "in_general": "The crystal is relaxed with density functional theory in a plane-wave PAW code, using B3LYP, a hybrid functional that was fitted to molecules, with a fifth of exact exchange, with spin. DFT starts from a learned potential's guess (PET-MAD or PET-OMat) where that lies near the starting structure, and from the starting structure too where the guess goes far. A few collinear magnetic orders are tried wherever a moment survives, and the relaxation keeps the starting symmetry unless such an order lowers it. All this is at 0 K, for perfectly ordered crystals, without zero-point energy, spin–orbit coupling, a Hubbard U or long-range dispersion forces. Here r²SCAN relaxes each crystal first and searches its magnetic orders. B3LYP then relaxes it again on a coarser k-mesh, and its energy is corrected to the usual mesh by the change that r²SCAN shows between the two. In HSE06, where we tested it, that leaves an error of about 2 meV per atom in an insulator, and up to 20 in a metal. Where both functionals give a crystal no moments and a gap of over 0.15 eV, and r²SCAN shows that the coarser mesh displaces its structure, that is corrected in the same way."}, "values": {"volume_Å3_per_atom": 11.11, "density_g_per_cm3": 5.11, "formation_energy_eV_per_atom": -2.003, "band_gap_eV": 3.36, "least_direct_gap_eV": 3.44, "magnetic_order": "antiferromagnetic", "net_spin_moment_μB_per_formula_unit": 0.0, "largest_atomic_spin_moment_μB": 3.28}, "structure": {"origin_choice": 2, "cell": {"a": 5.743, "c": 9.434}, "sites": [["Zn", "4a", 0, 0.75, 0.125], ["Mn", "8d", 0, 0, 0.5], ["O", "16h", 0, 0.0267, 0.2535]], "relaxed_in": "B3LYP", "starting_structure": "a measured one from the Crystallography Open Database", "before_relaxation": {"space_group": "I4_1/amd", "origin_choice": 2, "cell": {"a": 5.722, "c": 9.236}, "sites": [["Zn", "4a", 0, 0.75, 0.125], ["Mn", "8d", 0, 0, 0.5], ["O", "16h", 0, 0.023, 0.261]]}}, "measured": ["Measured at an unlisted temperature: a = 5.722 Å and c = 9.236 Å (Annales de Chimie, page 301, 1972; COD 9012842). The relaxed volume is 2.9% larger. In the measured cell, the relaxed fractional coordinates put every atom within 0.08 Å of its measured place."], "notes_on_the_results": {"notes": ["Relaxed ZnMn₂O₄: space group I4_1/amd, 14 atoms in the primitive cell, 11.11 Å³ per atom, 5.11 g/cm³", "Neighbours: Zn has 4 O at 2.00 Å [ZnO₄ tetrahedron, angles 105 to 112°]. Mn has 6 O (4 at 1.93 and 2 at 2.33 Å) [MnO₆ octahedron, uneven bonds, angles 84 to 96°]. O has 3 Mn (2 at 1.93 and 1 at 2.33 Å) and 1 Zn at 2.00 Å. The shortest Mn–Mn distance is 2.87 Å, Zn–Mn 3.42 Å and Zn–Zn 3.72 Å.", "Formation energy: −2.003 eV per atom, from hcp Zn (space group P6_3/mmc), antiferromagnetic δ-Mn (space group Im-3m, not its usual form) and O₂ molecules.", "Magnetism: antiferromagnetic, with no net moment. Spins are opposed in all of the Mn–Mn pairs at 2.87 Å and in half at 3.11 Å. The spins form alternating (110) layers, 2.0 Å apart. The moments within atomic spheres, whose radii are about 0.4 of each atom's shortest bond and so grow with it, are Mn ±3.28, O ±0.05 μB. r²SCAN searched the magnetic orders from eight collinear starts, and its best with opposed spins was then relaxed in B3LYP, as were parallel spins. In B3LYP it lies 57 meV per Mn below them. In r²SCAN itself, the best order with opposed spins lies 68 meV per Mn below parallel spins.", "This order strains the crystal by up to 0.3%, which is averaged out in the structure above.", "r²SCAN had relaxed the crystal to 10.75 Å³ per atom.", "Band gap (B3LYP): 3.36 eV, indirect, from a point near k = (0.37, 0.31, 0.45) to a point near k = (0.49, 0.49, 0.29). The least direct gap is 3.44 eV, at a point near k = (0.47, 0.47, 0.52). On this structure r²SCAN's gap is 1.37 eV, from the zone-boundary point k = (0.5, 0.5, 0) to a point near k = (0.47, 0.47, 0.52), and its least direct gap is 1.43 eV. Here k is in the reciprocal axes of the conventional cell."]}, "run_times": {"this_calculation": ["r²SCAN single point, 14 runs (spin-polarised): from 10 s (14 atoms, 75 k-points, light settings) to 24 s (28 atoms, 36 k-points, light settings) on 4 vCPUs, summing to 3.7 min.", "r²SCAN single point, 4 runs (spin-polarised): from 7 s to 11 s (both of those: 14 atoms, 245 k-points) on 16 vCPUs, summing to 35 s.", "r²SCAN relaxation, 2 runs (14 atoms, spin-polarised, 6 steps): 6 s (5×5×5 k-mesh) and 7 s (75 k-points) on 16 vCPUs.", "B3LYP single point, 2 runs (14 atoms, 32 k-points, spin-polarised): 23 to 39 s each on 16 vCPUs.", "PBEsol+U single point, 4 runs (14 atoms, 16 k-points, spin-polarised): 6 to 8 s each on 4 vCPUs (Intel Xeon), summing to 27 s.", "PBEsol+U search for the lowest filling of the orbitals, 2 runs (14 atoms, 16 k-points, spin-polarised, light settings): 9 to 15 s each on 4 vCPUs (Intel Xeon).", "B3LYP single point, 2 runs (14 atoms, 32 k-points, spin-polarised): 28 to 54 s each on 16 vCPUs (AMD EPYC).", "B3LYP relaxation, 2 runs (14 atoms, 32 k-points, spin-polarised, 6 steps): 75 to 85 s each on 16 vCPUs.", "r²SCAN single point with band energies, 4 runs (14 atoms, 245 k-points, spin-polarised): from 7 s (bands at 40 k-points) to 15 s (bands at 25 k-points) on 16 vCPUs, summing to 43 s.", "B3LYP single point with band energies (14 atoms, 4×4×4 k-mesh, bands at 4 k-points, spin-polarised): 39 s on 16 vCPUs (AMD EPYC).", "Together these used 2.2 vCPU-hours."]}}